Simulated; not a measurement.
{"formula": "Tl5MnBr8", "space_group": "C2", "property": "effective masses", "method": {"name": "r²SCAN+U+rVV10 without spin–orbit coupling or phonons, as the bare bands' conductivity masses, averaged over each edge's carriers at 300 K", "program": "The DFT code and BoltzTraP2 26.3.1"}, "notes": ["A carrier's mass is the harmonic mean over directions.", "The distance to the next band is the least at one k-point, among the states within 0.1 eV of the edge.", "The moments are held in their order, which a real crystal may have lost at 300 K. Another order, even of nearly the same energy, can halve or double a heavy mass.", "Values are capped at 50 mₑ. A heavier mass is only rough, and the interpolation's noise can make it far too light.", "These masses can depend strongly on the U, and with the same U two codes differed by a quarter in one of our tests. Real carriers in such a crystal may hop as small polarons, which are left out.", "The remaining notes are on the crystal's structure and ground state.", "In our tests on five chlorides and bromides, the gap in r²SCAN with a U was up to 1.5 eV too narrow.", "r²SCAN+U+rVV10 can choose the wrong magnetic order, or give one to a crystal that really has none."], "caution": "Some of these results are doubtful; see the notes after them.", "structure": {"cell": {"a": 12.767, "b": 10.305, "c": 13.576, "beta": 91.14}, "sites": [["Tl", "2a", 0, 0, 0], ["Tl", "2b", 0, 0.4687, 0.5], ["Tl", "4c", 0.0693, 0.8001, 0.3132], ["Tl", "4c", 0.0795, 0.3276, 0.8199], ["Tl", "4c", 0.1692, 0.5372, 0.0403], ["Tl", "4c", 0.1791, 0.0642, 0.5574], ["Mn", "4c", 0.2312, 0.2236, 0.2695], ["Br", "4c", 0.0707, 0.1168, 0.3484], ["Br", "4c", 0.1079, 0.6398, 0.8229], ["Br", "4c", 0.1166, 0.002, 0.8371], ["Br", "4c", 0.1345, 0.2053, 0.0748], ["Br", "4c", 0.1408, 0.4538, 0.2847], ["Br", "4c", 0.1487, 0.7341, 0.5684], ["Br", "4c", 0.1527, 0.8429, 0.0911], ["Br", "4c", 0.1901, 0.3606, 0.6286]], "relaxed_in": "r²SCAN+U+rVV10 (U = 1.7 eV on Mn)", "starting_structure": "a calculated one from the Alexandria database"}, "values": {"electron_mass_mₑ": 4.7, "electron_masses_by_direction_mₑ": {"along b": 2.8, "at 3° from a": 3.9, "at 3° from the normal to the ab plane": 45}, "electron_density_of_states_mass_mₑ": 5.5, "effective_density_of_conduction_states_at_300_K_per_cm3": 3.2e+20, "distance_to_the_next_conduction_band_of_its_spin_eV": 0.0, "hole_mass_mₑ": 3.1, "hole_masses_by_direction_mₑ": {"along a": 1.1, "along b": 19, "along c": "over 50"}, "hole_density_of_states_mass_mₑ": 5.1, "effective_density_of_valence_states_at_300_K_per_cm3": 2.9e+20, "distance_to_the_next_valence_band_of_its_spin_eV": 0.01}, "ground_state": {"method": "r²SCAN+U+rVV10", "program": "dft", "energy_above_hull_meV_per_atom": 49, "magnetic_order": "antiferromagnetic", "kind_of_order_is_decided_in_this_method": false}, "notes_on_the_results": {"notes": ["Holes: 1.08 mₑ along a, 19.4 along b and 300 along c, with a harmonic mean of 3.06. Their density-of-states mass, with all bands and valleys, is 5.10 mₑ. At the edge's own wavevector, the next band of its spin lies 0.13 eV lower. Among the states within 0.1 eV of the edge, that vertical distance falls to about 0.01 eV.", "The magnetic cell is twice as large as the crystal's primitive cell. That folds the bands, so the next band can be the same one, brought from another wavevector.", "The remaining notes are on the crystal's structure and ground state.", "The crystal's relaxation began in space group I-4 with 14 atoms in the primitive cell, and didn't keep that symmetry.", "The magnetic order is undecided, since the lowest states are too close to rank with confidence."], "on_the_method": {"known_error": "We have no test on magnets or on bands as narrow as its electrons' and holes', whose masses depend strongly on the functional and the U, and whose real carriers often hop as small polarons."}}, "run_times": {"this_property": ["r²SCAN+U+rVV10 single point with band energies, 9 runs (56 atoms, 64 k-points, spin-polarised): from 2.7 min (bands at 1 k-point) to 22 min (bands at 160 k-points) on 16 vCPUs, summing to 1.9 h.", "BoltzTraP2, band interpolation and Boltzmann transport (56 atoms, 28 bands, 346 irreducible k-points): 6 s on 4 vCPUs (AMD EPYC).", "Together these used 30 vCPU-hours."]}}